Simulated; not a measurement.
{"formula": "K3GdBr6", "space_group": "C2", "property": "magnetic ordering temperature, exchange couplings and magnons", "method": {"name": "r²SCAN+rVV10 fit to collinear orders' energies, with a classical Monte Carlo", "program": "The DFT code and UppASD 6.0.2", "known_error": "Our tests had too few crystals with such spins to give its error."}, "notes": ["These values belong to the calculated collinear order, which may well not be the real one, and another order would have others.", "The couplings are from the energies of collinear orders, with the relaxed crystal held. 14 runs were made, in cells of up to 40 atoms. The k-meshes have 9 to 18 points.", "The remaining notes are on the crystal's structure and ground state.", "The gap of a halide in r²SCAN+rVV10 is typically 25 to 35% too narrow, by our tests.", "r²SCAN+rVV10 can choose the wrong magnetic order, or give one to a crystal that really has none."], "caution": "The crystal's structure or ground state is in some doubt; see the notes after the results.", "values": {"curie_temperature_K": null}, "structure": {"cell": {"a": 8.008, "b": 13.444, "c": 7.681, "beta": 110.86}, "sites": [["K", "2a", 0, 0, 0], ["K", "2a", 0, 0.324, 0], ["K", "2b", 0, 0.8437, 0.5], ["Gd", "2a", 0, 0.6581, 0], ["Br", "4c", 0.2075, 0.6615, 0.7689], ["Br", "4c", 0.2223, 0.8084, 0.2252], ["Br", "4c", 0.2287, 0.5103, 0.2281]], "relaxed_in": "r²SCAN+rVV10", "starting_structure": "a calculated one, made by putting other elements into a structure from the Materials Project or the Crystallography Open Database and relaxing it with the learned potential PET-OMat"}, "ground_state": {"method": "r²SCAN+rVV10", "program": "dft", "energy_above_hull_meV_per_atom": 60, "magnetic_order": "ferromagnetic", "kind_of_order_is_decided_in_this_method": false}, "notes_on_the_results": {"notes": ["They are fitted to E = −Σ J e·e over pairs of unit vectors, so a positive J favours parallel spins. There are 4 couplings, out to 8.9 Å, which take in those of longer bonds. The fit misses the energies by 0.00 meV per spin, where those energies span 0.00 meV per spin. The spins are Gd 7.0 μB, by the orders' net moments.", "No coupling reaches 0.01 meV, so its spins are as good as free, and there are no values.", "The remaining notes are on the crystal's structure and ground state.", "The magnetic order is undecided, since the lowest states are too close to rank with confidence. The spins lie 7.7 Å or more apart and hardly couple, so they would be paramagnetic at all but the lowest temperatures."]}, "run_times": {"this_property": ["r²SCAN+rVV10 single point, 14 runs (spin-polarised): from 8 s (20 atoms, 12 k-points) to 52 s (40 atoms, 9 k-points) on 16 vCPUs, summing to 4.8 min."]}}